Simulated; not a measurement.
{"formula": "YSc3O6", "space_group": "Ia-3", "property": "point defect", "of": {"defect": "interstitial Sc"}, "method": {"name": "r²SCAN supercell at one k-point, searched from several starting structures in PBEsol, relaxed in VASP, given its energies by single points in our DFT code, corrected for its size, and set against HSE06's band edges", "program": "VASP 6.6.1 for the supercells' structures, with our DFT code for their energies, our DFT code for the band edges and the permittivity, and pydefect 0.10.1 for the correction", "known_error": "This sort of defect wasn't checked systematically, but donors' levels deeper than 0.1 eV were 0.4 eV from measured ones on average, and anion vacancies' 0.6 eV; formation energies were 0.5 eV off for Schottky and Frenkel pairs, nearly all in halides, and a like calculation of neutral oxygen vacancies was 0.8 eV off. All those tests but the oxygen vacancies' had VASP's energies for the supercells, and not our DFT code's. The cells weren't relaxed again in our DFT code, which would usually change the energies only slightly. A capture's relaxation and emission peak are more sensitive to that."}, "notes": ["Where Sc has a partly filled d or f shell, its levels are less sure, since r²SCAN misplaces such a shell.", "The remaining notes are on the crystal's structure and ground state.", "The gap in r²SCAN is typically 20 to 30% too narrow, by our tests."], "caution": "Some of these results are doubtful; see the notes after them.", "structure": {"cell": {"a": 10.032}, "sites": [["Y", "8a", 0, 0, 0], ["Sc", "24d", 0.2804, 0, 0.25], ["O", "48e", 0.1022, 0.1484, 0.6318]], "relaxed_in": "r²SCAN", "starting_structure": "an ordered model of a disordered alloy, made by putting other elements into a structure from the Materials Project or the Crystallography Open Database and relaxing it with the learned potential PET-OMat"}, "values": {"host_band_gap_eV": 5.41, "stable_charges": [3, 2, 1, 0, -1], "further_charges_may_be_stable": true, "transition_levels": [{"charges": "+3/+2", "above_valence_band_eV": 4.13, "below_conduction_band_eV": 1.28}, {"charges": "+2/+1", "above_valence_band_eV": 4.33, "below_conduction_band_eV": 1.08}, {"charges": "+1/0", "above_valence_band_eV": null, "below_conduction_band_eV": null}, {"charges": "0/-1", "above_valence_band_eV": null, "below_conduction_band_eV": null}], "formation_energy_with_fermi_level_at_valence_band_top_eV": {"+3": -10.46, "+2": -6.33, "+1": -2.0, "0": null, "-1": 8.16}, "formation_energy_with_fermi_level_in_mid_gap_eV": -2.35, "growth_for_these_energies": {"favours_the_defect": "most", "chemical_potentials_from_elements_at_0_K_eV": {"Sc": 0.0}, "in_equilibrium_with": ["the phases into which the crystal would decompose, in its place", "elemental Sc"]}, "opposite_growth": {"chemical_potentials_from_elements_at_0_K_eV": {"Sc": -7.99}, "in_equilibrium_with": ["the phases into which the crystal would decompose, in its place", "O₂ gas at 1000 K and 1 bar", "solid Sc₂O₃ from the Materials Project"], "adds_to_formation_energy_eV": 7.99}, "unpaired_electrons": {"+3": 0, "+2": 1, "+1": 2, "0": 1, "-1": 0}, "capture_of_a_carrier": {"charge_before": 2, "captures": "hole", "zero_phonon_line_eV": 4.13, "relaxation_energy_eV": 0.71, "mean_phonon_energy_meV": 72, "huang_rhys_factor": 9.8, "classical_barrier_to_nonradiative_capture_eV": 4.13, "emission_peak_if_radiative_eV": 3.42, "emission_width_at_300_K_eV": 0.57}}, "ground_state": {"method": "r²SCAN", "program": "our DFT code", "energy_above_hull_meV_per_atom": 33, "magnetic_order": "none"}, "notes_on_the_results": {"notes": ["Charges from +3 to −1 were calculated, in a supercell of 80 atoms whose images lie 10.0 Å apart. There, at one mean-value k-point, away from Γ, VASP relaxed 18 defect structures with PBEsol, and then, with r²SCAN, the best at each charge that the defect held. A relaxation stops, often at its first step in the second functional, once it is predicted to gain under 4 meV more in the first or 8 meV in the second, and that gain is counted. One that runs out of steps may have up to 50 meV left. The size correction (after Kumagai and Oba) uses a static permittivity of 17.1.", "Aligned by the mean electrostatic potential, HSE06's valence-band top lies 0.69 eV below r²SCAN's, and its conduction-band bottom 0.54 eV above r²SCAN's, whose gap is 4.19 eV with the supercell's settings. Unless it is said below, a deep level stays put while those edges move, so its depth changes by that edge's shift.", "The formation energies and levels are from single points in our DFT code with r²SCAN, at the same k-point, on the structures that VASP relaxed: the perfect cell's and the defect's at charges of +3, +2, +1, 0 and −1. The elements' energies are our DFT code's too, as the chemical potentials are. The structures, the spins, the orbitals that decide which states count and the relaxation that follows a capture are VASP's. So are r²SCAN's own gap and band edges above, and the energy by which the perfect crystal traps a carrier, which therefore compares only roughly with the energies here.", "With r²SCAN, VASP also ran the states that are stable or nearly so in a larger supercell, of 160 atoms whose images lie 14.2 Å apart, but at a charge of −1, a filled level lies too near an empty one there to be sure that it holds its electrons. So they all keep the first cell's energies, of which that state's is less sure than usual.", "It isn't clear whether one of its orbitals shifts with a band edge from r²SCAN to HSE06, which leaves its donor level and its acceptor level unsettled.", "At a charge of +3, it has 6 O at 2.07 Å. At a charge of +2, with one unpaired electron and 72% of the atoms' spin on three Sc, it has 6 O at 2.10 Å. At a charge of +1, with two unpaired electrons and 36% of the atoms' spin on one Sc, it has 6 O at 2.13 Å. At a charge of 0, with one unpaired electron and 34% of the atoms' spin on one Sc, it has 6 O at 2.13 Å. At a charge of −1, it has 6 O at 2.13 Å.", "These energies put the crystal 33 meV per atom above its competing phases of other formulas, so it is taken as level with them, which narrows the chemical potentials' range or fixes them.", "At a charge of +2 the defect can capture a hole from the valence-band top, which frees 4.13 eV. The atoms then move, by 1.5 amu^½ Å in mass-weighted distance, and give 0.71 eV to phonons, so the emission peaks at 3.42 eV. Of that relaxation, 0.34 eV is the correction for the cell's size, mostly for the ions' polarisation beyond it. The motion and its forces are only those within the cell. By the forces that set off that motion, the phonons' mean energy is 72 meV, and so the Huang–Rhys factor is 9.8. That makes the band 0.53 eV wide at half its height in the cold, and 0.57 eV at 300 K. The two states' parabolas cross 4.1 eV up, which is the classical barrier to capture without light. Any error in HSE06's gap passes into these energies. Stiff modes rule the phonons' mean energy, so the Huang–Rhys factor is a lower bound. The hole is taken from its band's edge, though by this method it first traps itself in this crystal, by 0.48 eV, which would lower the zero-phonon line by as much. In our tests in GaN, this method's emission peaks were 0.15 to 0.9 eV too low.", "These numbers aren't settled, and are only for information. With the Fermi level at the valence-band top, the formation energy came out at 2.97 eV at a charge of 0. Counted from the valence-band top, the runs put the level (+1/0) at 4.97 eV and the level (0/−1) at 5.19 eV.", "O₂ is taken as no richer than at 1000 K and 1 bar, and all else is at 0 K. With the Fermi level less than 3.49 eV above the valence-band top its energy is below zero, so it would form until it had pushed the Fermi level back.", "The charge +2 is stable by only 0.10 eV, which is within this method's error, so it may not be stable at all. Each charge's spin was chosen at a k-point that splits degenerate levels, and in PBEsol unless another came close there, so a higher one may be the true one. Only its likeliest places were calculated, so a lower one may have been missed. Only the nearest neighbours are listed, so longer bonds may be left out. HSE06 often makes so wide a gap too narrow, by a few tenths of an eV or, in the widest, by over 2 eV, so levels may lie further from one edge or both than is given, and one just inside the true gap may be missed. The edges' error also passes into the formation energies of charged states, and of those with a shallow or localised carrier."]}, "run_times": {"this_property": ["Our DFT code, r²SCAN single point (40 atoms, 3×3×3 k-mesh): 6 s on 16 vCPUs (AMD EPYC).", "Our DFT code, r²SCAN single point, 6 runs (1 k-point): from 41 s (80 atoms) to 1.8 min (81 atoms, spin-polarised) on 4 vCPUs (Intel Xeon), summing to 6.6 min.", "Our DFT code, HSE06 single point with band energies (40 atoms, 3×3×3 k-mesh, bands at 4 k-points): 2.9 min on 16 vCPUs (AMD EPYC).", "Our DFT code, r²SCAN single point with band energies (40 atoms, 32 k-points, bands at 4 k-points): 40 s on 4 vCPUs (Intel Xeon Platinum 8259CL).", "Our DFT code, r²SCAN DFPT Γ-point phonons, permittivity and Born charges with their ground state (40 atoms, 3×3×3 k-mesh, further k-points of its own for the field's response): 1.7 min on 16 vCPUs (AMD EPYC).", "pydefect, finite-size charge corrections, 27 runs: 2 to 3 s each on 4 vCPUs, summing to 69 s.", "Its runs, timed or not, include those on the perfect crystal, and any on an element, but not those behind its hull of competing phases."]}}